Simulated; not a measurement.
{"material": "P2₁3 PtAl(100) on I4/mmm Gd₂BiO₂(001)", "family": "joints between two conductors", "design": {"substrate": "Gd2BiO2", "film": "PtAl", "fit": 1}, "method": "One abrupt interface between two stoichiometric slabs in vacuum, at 0 K, with the film strained to the substrate. Indices are on the axes of each space group's standard setting. Each crystal was relaxed beforehand in r²SCAN+rVV10 in VASP. The learned potential PET-MAD ranked its faces and endings, and with D3 chose the arrangement, and but for magnetic metals and some other magnets set the film's thinning and inner displacements and each slab's far face, which DFT holds as they are. r²SCAN+rVV10 in our DFT code (PAW, 480 eV, dipole correction) relaxed up to 6 Å on each side of the interface, and the same atoms of each slab alone, for up to three pairs of endings. The values are those of the pair with the highest work of separation less the cost of its two cuts, which is the potential's less what the bare slabs gain in DFT.", "check_against_measurements": {"summary": "The works were compared with published values for 30 pairs. The 6 pairs of solid elements, whose values rest on estimated surface energies, were 0.27 J/m² off (root mean square), but the 24 of a metal on a carbide, nitride or boride, mostly measured as liquid drops and then raised by 28% (the median by which the solid metals' calculated surface energies exceed their liquids' measured surface tensions), were 1.3 J/m² too high on average, and their differences hardly beat predicting none (1.15 against 1.26 J/m²). The work functions of 41 faces, nearly all of elements, were 0.31 eV off, and 0.11 eV too low on average. Works between other compounds, and the distance, are unchecked. About a fifth of the library was added after this comparison: most of its magnets, ordered alloys and semimetals, every crystal of over 24 atoms, and those with Pr, Nd or a noble gas.", "properties": {"work of separation": {"bar": "missed, with an error in a change of 1.18 J/m², against a bar of 0.45 and 1.44 for predicting no change", "least_change_taken_as_resolved": "1.45 J/m²"}, "contact potential": {"bar": "missed, with an error in a change of 0.41 eV, against a bar of 0.30 and 0.82 for predicting no change", "least_change_taken_as_resolved": "0.45 eV"}}}, "known_limit": "Where our DFT code holds a lanthanide's 4f shell in the core, it uses pslibrary's PAW files with an added f projector. That projector was set by agreement with VASP, so a repeat in VASP isn't wholly independent.", "warnings": ["The 4f electrons of Gd are held in the core, as for a trivalent atom, by pslibrary's PAW files with an added f projector that was set by agreement with VASP.", "Nothing tests how far the two crystals would react in time, or whether this interface could be grown. Other faces, endings or oxygen contents can give very different values."], "substrate": {"formula": "Gd2BiO2", "space_group": "I4/mmm", "lattice_lengths_A": [3.882, 3.882, 13.511], "face": "(001)", "cells_in_the_ending": 1, "outer_planes_before_relaxing": "Gd, O₂ at 1.1 Å, Gd at 2.3 Å", "on_the_relaxed_bare_face": "each element's outermost atom lies at a depth of 0.0 Å for Gd, 1.0 Å for O and 4.3 Å for Bi", "bare_work_function_eV": 3.98}, "film": {"formula": "PtAl", "space_group": "P2_13", "lattice_lengths_A": [4.869, 4.869, 4.869], "face": "(100)", "cells_in_the_ending": 1, "outer_planes_before_relaxing": "PtAl, PtAl at 0.9 Å, PtAl at 2.4 Å", "on_the_relaxed_bare_face": "each element's outermost atom lies at a depth of 0.0 Å for Al and 0.0 Å for Pt", "note": "The lattice lengths are the unstrained crystal's, and the bare levels the strained film's.", "bare_work_function_eV": 4.58}, "fit": "5 cells of PtAl(100) on 8 of Gd₂BiO₂(001), with [02-1] along [1-10], in 120.6 Å² and 180 atoms; the film is strained by +0.9% and +0.9% in the plane and −0.6% along its normal", "values": {"work_of_separation_J_per_m2": 2.57, "shortest_distance_across_A": 2.77, "contact_potential_eV": 0.6}, "standard_errors": {}, "definitions": {"work_of_separation_J_per_m2": "The energy to part the interface into two relaxed slabs, with the film still strained.", "shortest_distance_across_A": "The shortest distance between an atom of the substrate and one of the film.", "contact_potential_eV": "The film's work function less the substrate's, on the bare faces that join."}, "search": ["the learned potential PET-MAD, with D3's dispersion, relaxed 32 placings of 2 pairs of endings, and has a work of separation of 2.75 J/m² for this one", "Gd₂BiO₂ ends, before relaxing and in one cell of its face, in Gd, O₂ at 1.1 Å, Gd at 2.3 Å", "PtAl ends, before relaxing and in one cell of its face, in PtAl, PtAl at 0.9 Å, PtAl at 2.4 Å", "PtAl is chiral, and the search may have laid it in either hand", "the potential has no spin, and was given Y in place of Gd"], "other_endings": ["in the same DFT with Gd₂BiO₂ ending in Bi, Gd at 2.3 Å, which ranks 1.05 J/m² behind: contact potential −0.16 eV and work of separation 1.40 J/m², with a bare work function of 4.74 eV for Gd₂BiO₂ and Pt–Bi nearest across (its joined cell's furthest atom, of Bi, moved 0.94 Å)"], "bonding": "shortest distance across 2.77 Å (Pt–Gd, the film's atom first); contacts within 1.17 times their covalent radii and 0.7 Å of both atoms' shortest: Pt–Gd 9.1 per nm² at 2.77–3.75 Å, Al–Gd 8.3 per nm² at 2.95–3.71 Å", "structure": {"cell_A": [[7.764, 7.764, 0.0], [-7.764, 7.764, 0.0], [0.0, 0.0, 38.4]], "symbols": "Bi Gd O O Gd Bi Gd O O Gd Bi Gd O O Gd Bi Gd O O Gd Bi Gd O O Gd Bi Gd O O Gd Bi Gd O O Gd Bi Gd O O Gd Bi Gd O O Gd Bi Gd O O Gd Bi Gd O O Gd Bi Gd O O Gd Bi Gd O O Gd Bi Gd O O Gd Bi Gd O O Gd Bi Gd O O Gd Pt Al Al Pt Pt Al Al Pt Pt Al Al Pt Pt Al Al Pt Pt Al Al Pt Pt Al Al Pt Pt Al Al Pt Pt Al Al Pt Pt Al Al Pt Pt Al Al Pt Pt Al Al Pt Pt Al Al Pt Pt Al Al Pt Pt Al Al Pt Pt Al Al Pt Pt Al Al Pt Pt Al Al Pt Pt Al Al Pt Pt Al Al Pt Pt Al Al Pt Pt Al Al Pt Pt Al Al Pt Pt Al Al Pt Pt Al Al Pt Pt Al Al Pt", "substrate_atoms": 80, "positions_from_the_learned_potential_A": [[-0.01, 7.76, 7.16], [-1.95, 5.82, 9.62], [-1.95, 7.77, 10.72], [-0.01, 5.82, 10.72], [-0.01, 7.77, 11.8], [-1.94, 5.82, 14.0], [-3.84, 3.88, 16.21], [-0.03, 5.84, 17.2], [-1.93, 7.82, 17.25], [-1.92, 5.92, 18.32], [-0.01, 11.65, 7.16], [-1.95, 9.71, 9.62], [-1.95, 11.65, 10.72], [-0.01, 9.71, 10.72], [-0.01, 11.65, 11.8], [-1.94, 9.71, 14.0], [-3.88, 7.77, 16.14], [-0.01, 9.77, 17.3], [-1.96, 11.71, 17.18], [-1.99, 9.82, 18.25], [3.87, 3.88, 7.16], [1.93, 1.94, 9.62], [1.93, 3.88, 10.72], [-3.89, 9.71, 10.72], [3.87, 3.88, 11.8], [1.94, 1.94, 14.0], [-0.03, 15.47, 16.25], [-3.91, 9.73, 17.25], [1.9, 3.84, 17.27], [-5.84, 9.64, 18.29], [3.87, 7.76, 7.16], [1.93, 5.82, 9.62], [1.93, 7.77, 10.72], [3.87, 5.82, 10.72], [3.87, 7.77, 11.8], [1.94, 5.82, 14.0], [-0.06, 3.84, 16.17], [3.86, 5.81, 17.32], [1.93, 7.78, 17.29], [1.88, 5.79, 18.23], [3.87, 11.65, 7.16], [1.93, 9.71, 9.62], [1.93, 11.65, 10.72], [3.87, 9.71, 10.72], [3.87, 11.65, 11.8], [1.94, 9.71, 14.0], [-0.0, 7.83, 16.14], [3.91, 9.7, 17.3], [1.99, 11.69, 17.35], [1.95, 9.71, 18.32], [-3.89, 7.76, 7.16], [1.93, 13.59, 9.62], [-5.83, 7.77, 10.72], [-3.89, 5.82, 10.72], [-3.89, 7.77, 11.8], [1.94, 13.59, 14.0], [0.04, 11.72, 16.22], [-3.84, 5.84, 17.27], [-5.8, 7.72, 17.3], [-5.7, 5.83, 18.46], [7.76, 7.76, 7.16], [5.81, 5.82, 9.62], [5.81, 7.77, 10.72], [-0.01, 13.59, 10.72], [7.75, 7.77, 11.8], [5.82, 5.82, 14.0], [3.84, 3.91, 16.12], [0.03, 13.58, 17.48], [5.8, 7.75, 17.37], [5.78, 5.8, 18.43], [-0.01, 3.88, 7.16], [5.81, 9.71, 9.62], [-1.95, 3.88, 10.72], [-0.01, 1.94, 10.72], [-0.01, 3.88, 11.8], [5.82, 9.71, 14.0], [3.9, 7.77, 16.2], [-0.03, 1.91, 17.29], [-1.93, 3.87, 17.42], [5.83, 9.68, 18.46], [-4.05, 9.81, 31.2], [-5.64, 7.81, 31.24], [1.4, 2.79, 30.54], [-3.34, 6.95, 30.45], [3.33, 3.78, 28.85], [-4.3, 8.89, 28.91], [-2.09, 10.77, 28.03], [1.14, 1.94, 28.02], [-3.99, 9.8, 26.52], [-5.66, 7.78, 26.51], [1.46, 2.84, 25.64], [-3.35, 7.0, 25.62], [3.37, 3.79, 24.09], [-4.29, 8.92, 24.07], [-2.1, 10.75, 23.21], [1.16, 1.91, 23.28], [-3.97, 9.8, 21.55], [-5.61, 7.8, 21.5], [1.45, 2.96, 21.05], [-3.24, 7.02, 20.73], [0.61, 8.26, 31.2], [-0.98, 6.25, 31.24], [-1.7, 9.0, 30.54], [1.32, 5.4, 30.45], [0.23, 10.0, 28.85], [0.36, 7.33, 28.91], [2.57, 9.22, 28.03], [-1.97, 8.16, 28.02], [0.67, 8.25, 26.52], [-1.0, 6.23, 26.51], [-1.65, 9.06, 25.65], [1.32, 5.46, 25.63], [0.26, 10.0, 24.08], [0.39, 7.36, 24.09], [2.6, 9.2, 23.24], [-1.97, 8.11, 23.31], [0.75, 8.24, 21.67], [-0.98, 6.23, 21.61], [-1.55, 8.99, 21.06], [1.4, 5.52, 20.93], [2.16, 12.92, 31.2], [0.57, 10.91, 31.24], [-0.15, 13.66, 30.54], [2.87, 10.05, 30.45], [-5.98, 6.89, 28.85], [1.91, 11.99, 28.91], [-3.64, 6.11, 28.03], [-0.41, 12.81, 28.02], [2.22, 12.91, 26.52], [0.55, 10.89, 26.51], [-0.1, 13.71, 25.63], [2.88, 10.11, 25.62], [-5.95, 6.89, 24.06], [1.93, 12.03, 24.08], [-3.64, 6.11, 23.19], [-0.39, 12.77, 23.26], [2.25, 12.92, 21.57], [0.62, 10.87, 21.53], [-0.05, 13.71, 20.97], [3.03, 10.13, 20.87], [-0.94, 3.6, 31.2], [5.23, 9.36, 31.24], [-3.25, 4.34, 30.54], [-0.23, 0.74, 30.45], [-1.32, 5.34, 28.85], [-1.19, 2.68, 28.91], [1.02, 4.56, 28.03], [4.25, 11.26, 28.02], [-0.89, 3.59, 26.52], [5.21, 9.33, 26.51], [-3.21, 4.4, 25.64], [-0.23, 0.78, 25.62], [-1.3, 5.34, 24.1], [-1.18, 2.7, 24.1], [1.0, 4.54, 23.28], [-3.49, 3.5, 23.28], [-0.9, 3.6, 21.64], [5.29, 9.3, 21.67], [-3.2, 4.4, 20.9], [-0.13, 0.82, 20.74], [5.27, 6.71, 31.2], [3.68, 4.7, 31.24], [2.96, 7.45, 30.54], [-1.79, 11.61, 30.45], [4.89, 8.44, 28.85], [5.02, 5.78, 28.91], [7.23, 7.67, 28.03], [2.69, 6.6, 28.02], [5.33, 6.7, 26.52], [3.66, 4.67, 26.51], [3.01, 7.5, 25.64], [-1.79, 11.66, 25.62], [4.95, 8.42, 24.1], [5.05, 5.8, 24.07], [7.24, 7.65, 23.19], [2.75, 6.58, 23.28], [5.37, 6.66, 21.55], [3.72, 4.66, 21.51], [3.1, 7.54, 20.92], [-1.67, 11.59, 20.76]], "relaxed_positions_A": [[-0.01, 7.76, 7.16], [-1.95, 5.82, 9.62], [-1.95, 7.77, 10.72], [-0.01, 5.82, 10.72], [-0.01, 7.77, 11.8], [-1.94, 5.82, 14.0], [-3.85, 3.87, 16.24], [-0.01, 5.83, 17.26], [-1.93, 7.8, 17.3], [-1.92, 5.9, 18.41], [-0.01, 11.65, 7.16], [-1.95, 9.71, 9.62], [-1.95, 11.65, 10.72], [-0.01, 9.71, 10.72], [-0.01, 11.65, 11.8], [-1.94, 9.71, 14.0], [-3.88, 7.75, 16.16], [-0.02, 9.74, 17.33], [-1.96, 11.7, 17.26], [-1.99, 9.79, 18.34], [3.87, 3.88, 7.16], [1.93, 1.94, 9.62], [1.93, 3.88, 10.72], [-3.89, 9.71, 10.72], [3.87, 3.88, 11.8], [1.94, 1.94, 14.0], [-0.02, 15.49, 16.26], [-3.91, 9.71, 17.28], [1.91, 3.83, 17.32], [-5.83, 9.63, 18.4], [3.87, 7.76, 7.16], [1.93, 5.82, 9.62], [1.93, 7.77, 10.72], [3.87, 5.82, 10.72], [3.87, 7.77, 11.8], [1.94, 5.82, 14.0], [-0.04, 3.84, 16.19], [3.88, 5.81, 17.36], [1.93, 7.78, 17.33], [1.9, 5.79, 18.32], [3.87, 11.65, 7.16], [1.93, 9.71, 9.62], [1.93, 11.65, 10.72], [3.87, 9.71, 10.72], [3.87, 11.65, 11.8], [1.94, 9.71, 14.0], [0.0, 7.8, 16.15], [3.89, 9.69, 17.38], [1.97, 11.68, 17.41], [1.93, 9.71, 18.43], [-3.89, 7.76, 7.16], [1.93, 13.59, 9.62], [-5.83, 7.77, 10.72], [-3.89, 5.82, 10.72], [-3.89, 7.77, 11.8], [1.94, 13.59, 14.0], [0.03, 11.7, 16.22], [-3.85, 5.82, 17.35], [-5.8, 7.72, 17.36], [-5.73, 5.82, 18.54], [7.76, 7.76, 7.16], [5.81, 5.82, 9.62], [5.81, 7.77, 10.72], [-0.01, 13.59, 10.72], [7.75, 7.77, 11.8], [5.82, 5.82, 14.0], [3.86, 3.9, 16.14], [0.02, 13.58, 17.46], [5.8, 7.76, 17.43], [5.81, 5.81, 18.5], [-0.01, 3.88, 7.16], [5.81, 9.71, 9.62], [-1.95, 3.88, 10.72], [-0.01, 1.94, 10.72], [-0.01, 3.88, 11.8], [5.82, 9.71, 14.0], [3.9, 7.77, 16.22], [-0.02, 1.91, 17.36], [-1.93, 3.87, 17.44], [5.82, 9.69, 18.55], [-4.05, 9.8, 31.27], [-5.63, 7.79, 31.32], [1.41, 2.78, 30.61], [-3.33, 6.94, 30.53], [3.34, 3.77, 28.92], [-4.3, 8.88, 28.99], [-2.08, 10.76, 28.11], [1.15, 1.93, 28.09], [-3.99, 9.79, 26.59], [-5.65, 7.77, 26.58], [1.46, 2.83, 25.72], [-3.34, 6.99, 25.71], [3.38, 3.78, 24.15], [-4.28, 8.92, 24.13], [-2.1, 10.75, 23.29], [1.16, 1.9, 23.35], [-3.98, 9.8, 21.65], [-5.6, 7.79, 21.6], [1.45, 2.98, 21.13], [-3.25, 7.04, 20.86], [0.61, 8.25, 31.27], [-0.98, 6.24, 31.32], [-1.7, 8.99, 30.61], [1.32, 5.38, 30.53], [0.23, 9.98, 28.92], [0.36, 7.32, 28.99], [2.58, 9.21, 28.11], [-1.96, 8.14, 28.09], [0.67, 8.24, 26.59], [-1.0, 6.22, 26.58], [-1.65, 9.05, 25.73], [1.33, 5.45, 25.72], [0.26, 10.0, 24.15], [0.41, 7.36, 24.15], [2.6, 9.2, 23.32], [-1.95, 8.1, 23.39], [0.75, 8.25, 21.73], [-0.98, 6.23, 21.69], [-1.55, 9.02, 21.15], [1.38, 5.52, 21.03], [2.17, 12.91, 31.27], [0.58, 10.9, 31.32], [-0.14, 13.65, 30.61], [2.88, 10.04, 30.53], [-5.98, 6.88, 28.92], [1.92, 11.98, 28.99], [-3.63, 6.1, 28.11], [-0.41, 12.8, 28.09], [2.22, 12.9, 26.59], [0.56, 10.88, 26.58], [-0.1, 13.7, 25.71], [2.88, 10.1, 25.71], [-5.94, 6.89, 24.16], [1.94, 12.02, 24.15], [-3.63, 6.1, 23.28], [-0.38, 12.77, 23.33], [2.25, 12.92, 21.73], [0.64, 10.87, 21.61], [-0.03, 13.75, 21.04], [3.05, 10.15, 20.97], [-0.94, 3.59, 31.27], [5.24, 9.35, 31.32], [-3.25, 4.33, 30.61], [-0.23, 0.73, 30.53], [-1.32, 5.33, 28.92], [-1.19, 2.66, 28.99], [1.03, 4.55, 28.11], [4.25, 11.25, 28.09], [-0.88, 3.58, 26.59], [5.22, 9.32, 26.58], [-3.21, 4.39, 25.72], [-0.22, 0.77, 25.71], [-1.28, 5.34, 24.18], [-1.17, 2.7, 24.17], [1.02, 4.53, 23.37], [-3.48, 3.49, 23.36], [-0.91, 3.6, 21.74], [5.31, 9.29, 21.76], [-3.2, 4.43, 20.98], [-0.11, 0.82, 20.85], [5.27, 6.7, 31.27], [3.68, 4.69, 31.32], [2.96, 7.44, 30.61], [-1.78, 11.6, 30.53], [4.89, 8.43, 28.92], [5.02, 5.77, 28.99], [7.24, 7.66, 28.11], [2.7, 6.59, 28.09], [5.33, 6.69, 26.59], [3.66, 4.66, 26.58], [3.01, 7.49, 25.71], [-1.78, 11.65, 25.7], [4.95, 8.42, 24.18], [5.06, 5.8, 24.14], [7.25, 7.64, 23.28], [2.75, 6.58, 23.34], [5.37, 6.67, 21.67], [3.73, 4.65, 21.59], [3.12, 7.57, 21.0], [-1.66, 11.61, 20.87]], "largest_force_eV_per_A": 0.017}, "run_times": ["structure search with the learned potential PET-MAD and D3 (180 atoms): 168 s on 16 vCPUs (AMD EPYC).", "r²SCAN+rVV10 relaxation of a slab in our DFT code, 4 runs (80 to 180 atoms): 929 to 4,245 s each on 16 vCPUs (Intel Xeon).", "r²SCAN+rVV10 single point of a slab in our DFT code, 2 runs (180 atoms): 578 to 1,180 s each on 60 vCPUs (AMD EPYC, Intel Xeon).", "r²SCAN+rVV10 single point of a slab in our DFT code, 2 runs (80 atoms): 689 to 1,671 s each on 16 vCPUs (Intel Xeon).", "r²SCAN+rVV10 relaxation of a slab in our DFT code (100 atoms): 164 s on 16 vCPUs (Intel Xeon).", "r²SCAN+rVV10 single point of a slab in our DFT code (100 atoms): 250 s on 16 vCPUs (Intel Xeon)."]}